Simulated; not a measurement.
{"material": "amorphous Si₀.₇Hf₀.₃O₂ on 4H-SiC", "family": "amorphous insulators on GaN and silicon carbide", "design": {"channel": "4H-SiC", "host": "Si", "guest": "Hf", "share": 0.3, "nitrogen": 0}, "what": "one periodic stack of amorphous Si₀.₇Hf₀.₃O₂ and 4H-SiC(0001), with two interfaces", "formula": "Hf10C120H24O80Si144", "method": "Quenched from the melt with the learned potential PET-MAD, and partly relaxed in r²SCAN with the channel's inner planes held. The barriers use this stack's line-up, HSE06 edges for the channel, and dielectric-dependent PBE0 edges for the vibrating glass. The channel is two mirrored halves, whose backs are capped with hydrogen and face each other across a gap.", "check_against_measurements": {"summary": "Barriers for holes were compared with 18 photoemission values from three groups, mostly of simple oxides on GaN. A change of insulator within one group's values was 0.63 eV off, against 1.03 eV for predicting no change, but among the metal oxides alone it was hardly better than predicting no change. Barriers for electrons failed the same check (1.6 eV off, no better than no change), and oxynitrides, the interface's own dipole and the other properties are unchecked.", "properties": {"barrier for holes": {"bar": "missed, with an error in a change of 0.63 eV, where 0.5 was allowed and predicting no change gives 1.03", "least_change_taken_as_resolved": "0.65 eV"}}, "failed": {"barrier for electrons": "an error in a change of 1.63 eV, against a bar of 0.50 and 1.60 for predicting no change"}}, "known_limit": "Against 12 measured cases on GaN and SiC, ten of this method's conduction edges were within about 0.8 eV, as often high as low. MgO's was about 3 eV too low, and that of an oxide of Al and Ti 1.5 eV too high. So a change in the barrier for electrons between insulators was no better than predicting none.", "caveats": ["By our own rule, a cell is partly crystallised if its cations' strongest Bragg peak is over half a perfect crystal's. Glassy ones have 0.15 to 0.4 of it, and some lie between.", "The hybrid's gaps of these glasses can miss those of real films by about 2 eV either way. Silica's is 9.9 eV against a measured 8.9 (Afanas'ev and Stesmans, 2000), and MgO's barriers on GaN are 2.3 eV for holes and 0.1 for electrons, against a measured 1.2 and 2.8 (Supardan and colleagues, 2019)."], "against_photoemission": "This very pair wasn't compared. In the check's SiO₂ on 4H-SiC, the insulator's conduction edge over the channel's valence edge is 0.13 eV above one group's measured value, and the barrier for holes is 0.88 eV above one group's measured value. This design may miss by another amount.", "quench_ps": 13.8, "partly_crystallised": false, "strongest_bragg_peak_of_the_cations": 0.203, "barriers_ev": {"electrons": 1.654, "holes": 3.656}, "r2scan_gap_at_one_k_point_ev": 2.798, "largest_force_left_ev_angstrom": 0.027, "structure_from_learned_potential": {"lattice_angstrom": [[9.228, 5.328, 0.0], [-9.228, 5.328, 0.0], [0.0, 0.0, 46.613]], "sites_fractional": [["Si", 0.0006, 0.5023, 0.5886], ["Si", 0.1631, 0.8362, 0.5873], ["Si", 0.9963, 0.9998, 0.5871], ["Si", 0.1658, 0.338, 0.59], ["Si", 0.3338, 0.6728, 0.587], ["Si", 0.3405, 0.1783, 0.5905], ["Si", 0.5009, 0.5122, 0.5881], ["Si", 0.6672, 0.8373, 0.5856], ["Si", 0.5004, 0.0017, 0.5899], ["Si", 0.6666, 0.3384, 0.5882], ["Si", 0.8326, 0.669, 0.5862], ["Si", 0.8311, 0.1643, 0.5901], ["C", 0.1656, 0.6705, 0.5742], ["C", 0.3347, 0.0058, 0.5767], ["C", 0.1683, 0.1701, 0.577], ["C", 0.3315, 0.5035, 0.5745], ["C", 0.4994, 0.838, 0.574], ["C", 0.5013, 0.3418, 0.5749], ["C", 0.6675, 0.6701, 0.5734], ["C", 0.8345, 0.004, 0.5735], ["C", 0.6659, 0.1688, 0.576], ["C", 0.834, 0.5018, 0.5748], ["C", 0.999, 0.8361, 0.5728], ["C", 0.9975, 0.333, 0.5756], ["Si", 0.1662, 0.6671, 0.5339], ["Si", 0.334, 0.0014, 0.5348], ["Si", 0.1674, 0.1676, 0.5349], ["Si", 0.3327, 0.5002, 0.5341], ["Si", 0.4996, 0.8345, 0.5338], ["Si", 0.4999, 0.3348, 0.5343], ["Si", 0.6666, 0.6668, 0.5334], ["Si", 0.8339, 0.0012, 0.5336], ["Si", 0.6666, 0.1667, 0.5347], ["Si", 0.8335, 0.4999, 0.534], ["Si", 0.9997, 0.8337, 0.5332], ["Si", 0.9993, 0.3329, 0.5347], ["C", 0.1667, 0.5, 0.5205], ["C", 0.3333, 0.8333, 0.5205], ["C", 0.1667, 1.0, 0.5205], ["C", 0.3333, 0.3333, 0.5205], ["C", 0.5, 0.6667, 0.5205], ["C", 0.5, 0.1667, 0.5205], ["C", 0.6667, 0.5, 0.5205], ["C", 0.8333, 0.8333, 0.5205], ["C", 0.6667, 1.0, 0.5205], ["C", 0.8333, 0.3333, 0.5205], ["C", 0.0, 0.6667, 0.5205], ["C", 0.0, 0.1667, 0.5205], ["Si", 0.1667, 0.5, 0.4799], ["Si", 0.3333, 0.8333, 0.4799], ["Si", 0.1667, 1.0, 0.4799], ["Si", 0.3333, 0.3333, 0.4799], ["Si", 0.5, 0.6667, 0.4799], ["Si", 0.5, 0.1667, 0.4799], ["Si", 0.6667, 0.5, 0.4799], ["Si", 0.8333, 0.8333, 0.4799], ["Si", 0.6667, 1.0, 0.4799], ["Si", 0.8333, 0.3333, 0.4799], ["Si", 0.0, 0.6667, 0.4799], ["Si", 0.0, 0.1667, 0.4799], ["C", 0.1667, 0.6667, 0.4663], ["C", 0.3333, 0.0, 0.4663], ["C", 0.1667, 0.1667, 0.4663], ["C", 0.3333, 0.5, 0.4663], ["C", 0.5, 0.8333, 0.4663], ["C", 0.5, 0.3333, 0.4663], ["C", 0.6667, 0.6667, 0.4663], ["C", 0.8333, 0.0, 0.4663], ["C", 0.6667, 0.1667, 0.4663], ["C", 0.8333, 0.5, 0.4663], ["C", 0.0, 0.8333, 0.4663], ["C", 0.0, 0.3333, 0.4663], ["Si", 0.1667, 0.6667, 0.4259], ["Si", 0.3333, 0.0, 0.4259], ["Si", 0.1667, 0.1667, 0.4259], ["Si", 0.3333, 0.5, 0.4259], ["Si", 0.5, 0.8333, 0.4259], ["Si", 0.5, 0.3333, 0.4259], ["Si", 0.6667, 0.6667, 0.4259], ["Si", 0.8333, 0.0, 0.4259], ["Si", 0.6667, 0.1667, 0.4259], ["Si", 0.8333, 0.5, 0.4259], ["Si", 0.0, 0.8333, 0.4259], ["Si", 0.0, 0.3333, 0.4259], ["C", 1.0, 0.5, 0.4125], ["C", 0.1667, 0.8333, 0.4125], ["C", 0.0, 0.0, 0.4125], ["C", 0.1667, 0.3333, 0.4125], ["C", 0.3333, 0.6667, 0.4125], ["C", 0.3333, 0.1667, 0.4125], ["C", 0.5, 0.5, 0.4125], ["C", 0.6667, 0.8333, 0.4125], ["C", 0.5, 1.0, 0.4125], ["C", 0.6667, 0.3333, 0.4125], ["C", 0.8333, 0.6667, 0.4125], ["C", 0.8333, 0.1667, 0.4125], ["Si", 1.0, 0.5, 0.3718], ["Si", 0.1667, 0.8333, 0.3718], ["Si", 0.0, 0.0, 0.3718], ["Si", 0.1667, 0.3333, 0.3718], ["Si", 0.3333, 0.6667, 0.3718], ["Si", 0.3333, 0.1667, 0.3718], ["Si", 0.5, 0.5, 0.3718], ["Si", 0.6667, 0.8333, 0.3718], ["Si", 0.5, 1.0, 0.3718], ["Si", 0.6667, 0.3333, 0.3718], ["Si", 0.8333, 0.6667, 0.3718], ["Si", 0.8333, 0.1667, 0.3718], ["C", 0.1667, 0.6667, 0.3583], ["C", 0.3333, 0.0, 0.3583], ["C", 0.1667, 0.1667, 0.3583], ["C", 0.3333, 0.5, 0.3583], ["C", 0.5, 0.8333, 0.3583], ["C", 0.5, 0.3333, 0.3583], ["C", 0.6667, 0.6667, 0.3583], ["C", 0.8333, 0.0, 0.3583], ["C", 0.6667, 0.1667, 0.3583], ["C", 0.8333, 0.5, 0.3583], ["C", 0.0, 0.8333, 0.3583], ["C", 0.0, 0.3333, 0.3583], ["H", 0.1667, 0.6667, 0.3354], ["H", 0.3333, 0.0, 0.3354], ["H", 0.1667, 0.1667, 0.3354], ["H", 0.3333, 0.5, 0.3354], ["H", 0.5, 0.8333, 0.3354], ["H", 0.5, 0.3333, 0.3354], ["H", 0.6667, 0.6667, 0.3354], ["H", 0.8333, 0.0, 0.3354], ["H", 0.6667, 0.1667, 0.3354], ["H", 0.8333, 0.5, 0.3354], ["H", 0.0, 0.8333, 0.3354], ["H", 0.0, 0.3333, 0.3354], ["Si", 0.9962, 0.4983, 0.9992], ["Si", 0.1673, 0.8349, 0.0001], ["Si", 0.9973, 0.0009, 0.0014], ["Si", 0.1663, 0.3333, 0.0019], ["Si", 0.3321, 0.6613, 0.0001], ["Si", 0.3297, 0.1604, 0.9993], ["Si", 0.4977, 0.4992, 0.0012], ["Si", 0.6671, 0.8337, 0.0001], ["Si", 0.4979, 0.9924, 0.9999], ["Si", 0.665, 0.3321, 0.0002], ["Si", 0.8336, 0.6725, 0.9987], ["Si", 0.8328, 0.171, 0.9995], ["C", 0.1653, 0.6654, 0.012], ["C", 0.3344, 0.9984, 0.0138], ["C", 0.166, 0.1653, 0.0135], ["C", 0.3324, 0.4987, 0.0155], ["C", 0.4988, 0.8283, 0.0135], ["C", 0.4969, 0.3301, 0.0124], ["C", 0.6664, 0.6666, 0.0134], ["C", 0.8311, 0.0029, 0.0137], ["C", 0.6634, 0.164, 0.0133], ["C", 0.8317, 0.503, 0.0127], ["C", 0.0001, 0.8342, 0.0137], ["C", 0.9992, 0.3344, 0.0139], ["Si", 0.1662, 0.6661, 0.0535], ["Si", 0.3337, 1.0, 0.0541], ["Si", 0.1667, 0.1662, 0.0541], ["Si", 0.3333, 0.5002, 0.0548], ["Si", 0.4999, 0.8323, 0.054], ["Si", 0.4993, 0.3323, 0.0537], ["Si", 0.6668, 0.6667, 0.054], ["Si", 0.8327, 0.0009, 0.0541], ["Si", 0.666, 0.1659, 0.0538], ["Si", 0.8332, 0.5011, 0.0536], ["Si", 0.9999, 0.8331, 0.054], ["Si", 0.9996, 0.3336, 0.0541], ["C", 0.1667, 0.5, 0.0674], ["C", 0.3333, 0.8333, 0.0674], ["C", 0.1667, 1.0, 0.0674], ["C", 0.3333, 0.3333, 0.0674], ["C", 0.5, 0.6667, 0.0674], ["C", 0.5, 0.1667, 0.0674], ["C", 0.6667, 0.5, 0.0674], ["C", 0.8333, 0.8333, 0.0674], ["C", 0.6667, 1.0, 0.0674], ["C", 0.8333, 0.3333, 0.0674], ["C", 0.0, 0.6667, 0.0674], ["C", 0.0, 0.1667, 0.0674], ["Si", 0.1667, 0.5, 0.108], ["Si", 0.3333, 0.8333, 0.108], ["Si", 0.1667, 1.0, 0.108], ["Si", 0.3333, 0.3333, 0.108], ["Si", 0.5, 0.6667, 0.108], ["Si", 0.5, 0.1667, 0.108], ["Si", 0.6667, 0.5, 0.108], ["Si", 0.8333, 0.8333, 0.108], ["Si", 0.6667, 1.0, 0.108], ["Si", 0.8333, 0.3333, 0.108], ["Si", 0.0, 0.6667, 0.108], ["Si", 0.0, 0.1667, 0.108], ["C", 0.1667, 0.6667, 0.1216], ["C", 0.3333, 0.0, 0.1216], ["C", 0.1667, 0.1667, 0.1216], ["C", 0.3333, 0.5, 0.1216], ["C", 0.5, 0.8333, 0.1216], ["C", 0.5, 0.3333, 0.1216], ["C", 0.6667, 0.6667, 0.1216], ["C", 0.8333, 0.0, 0.1216], ["C", 0.6667, 0.1667, 0.1216], ["C", 0.8333, 0.5, 0.1216], ["C", 0.0, 0.8333, 0.1216], ["C", 0.0, 0.3333, 0.1216], ["Si", 0.1667, 0.6667, 0.1621], ["Si", 0.3333, 0.0, 0.1621], ["Si", 0.1667, 0.1667, 0.1621], ["Si", 0.3333, 0.5, 0.1621], ["Si", 0.5, 0.8333, 0.1621], ["Si", 0.5, 0.3333, 0.1621], ["Si", 0.6667, 0.6667, 0.1621], ["Si", 0.8333, 0.0, 0.1621], ["Si", 0.6667, 0.1667, 0.1621], ["Si", 0.8333, 0.5, 0.1621], ["Si", 0.0, 0.8333, 0.1621], ["Si", 0.0, 0.3333, 0.1621], ["C", 1.0, 0.5, 0.1754], ["C", 0.1667, 0.8333, 0.1754], ["C", 0.0, 0.0, 0.1754], ["C", 0.1667, 0.3333, 0.1754], ["C", 0.3333, 0.6667, 0.1754], ["C", 0.3333, 0.1667, 0.1754], ["C", 0.5, 0.5, 0.1754], ["C", 0.6667, 0.8333, 0.1754], ["C", 0.5, 1.0, 0.1754], ["C", 0.6667, 0.3333, 0.1754], ["C", 0.8333, 0.6667, 0.1754], ["C", 0.8333, 0.1667, 0.1754], ["Si", 1.0, 0.5, 0.2161], ["Si", 0.1667, 0.8333, 0.2161], ["Si", 0.0, 0.0, 0.2161], ["Si", 0.1667, 0.3333, 0.2161], ["Si", 0.3333, 0.6667, 0.2161], ["Si", 0.3333, 0.1667, 0.2161], ["Si", 0.5, 0.5, 0.2161], ["Si", 0.6667, 0.8333, 0.2161], ["Si", 0.5, 1.0, 0.2161], ["Si", 0.6667, 0.3333, 0.2161], ["Si", 0.8333, 0.6667, 0.2161], ["Si", 0.8333, 0.1667, 0.2161], ["C", 0.1667, 0.6667, 0.2296], ["C", 0.3333, 0.0, 0.2296], ["C", 0.1667, 0.1667, 0.2296], ["C", 0.3333, 0.5, 0.2296], ["C", 0.5, 0.8333, 0.2296], ["C", 0.5, 0.3333, 0.2296], ["C", 0.6667, 0.6667, 0.2296], ["C", 0.8333, 0.0, 0.2296], ["C", 0.6667, 0.1667, 0.2296], ["C", 0.8333, 0.5, 0.2296], ["C", 0.0, 0.8333, 0.2296], ["C", 0.0, 0.3333, 0.2296], ["H", 0.1667, 0.6667, 0.2526], ["H", 0.3333, 0.0, 0.2526], ["H", 0.1667, 0.1667, 0.2526], ["H", 0.3333, 0.5, 0.2526], ["H", 0.5, 0.8333, 0.2526], ["H", 0.5, 0.3333, 0.2526], ["H", 0.6667, 0.6667, 0.2526], ["H", 0.8333, 0.0, 0.2526], ["H", 0.6667, 0.1667, 0.2526], ["H", 0.8333, 0.5, 0.2526], ["H", 0.0, 0.8333, 0.2526], ["H", 0.0, 0.3333, 0.2526], ["O", 0.9707, 0.4786, 0.9643], ["O", 0.9468, 0.3025, 0.8462], ["Si", 0.245, 0.9899, 0.9437], ["Hf", 0.1831, 0.5278, 0.6456], ["O", 0.9945, 0.2088, 0.7766], ["O", 0.6332, 0.3739, 0.7373], ["Si", 0.2335, 0.7804, 0.6947], ["O", 0.3813, 0.104, 0.8278], ["Si", 0.5054, 0.2695, 0.8211], ["Hf", 0.7551, 0.9666, 0.6525], ["Hf", 0.6217, 0.6015, 0.8546], ["O", 0.6535, 0.0652, 0.9218], ["Si", 0.3463, 0.6277, 0.7576], ["O", 0.0161, 0.5083, 0.6234], ["O", 0.4705, 0.8175, 0.909], ["O", 0.6897, 0.8414, 0.9649], ["O", 0.6809, 0.3313, 0.9653], ["O", 0.6163, 0.773, 0.8706], ["O", 0.1193, 0.9707, 0.9227], ["O", 0.1984, 0.3835, 0.8243], ["O", 0.6118, 0.3345, 0.8488], ["Si", 0.3546, 0.3636, 0.8974], ["O", 0.5011, 0.9977, 0.6256], ["O", 0.6362, 0.5728, 0.7698], ["Hf", 0.3893, 0.7051, 0.8677], ["Hf", 0.8253, 0.7022, 0.7868], ["Hf", 0.0686, 0.0179, 0.8861], ["O", 0.4216, 0.4801, 0.8721], ["O", 0.78, 0.6739, 0.8265], ["O", 0.1959, 0.8353, 0.8102], ["O", 0.9783, 0.9696, 0.6226], ["O", 0.508, 0.7694, 0.7539], ["O", 0.3148, 0.1349, 0.9643], ["Si", 0.6303, 0.5246, 0.7366], ["Si", 0.3295, 0.4877, 0.9538], ["Si", 0.4797, 0.012, 0.6598], ["O", 0.6564, 0.7366, 0.6685], ["O", 0.3766, 0.5354, 0.673], ["O", 0.1871, 0.5453, 0.8658], ["Si", 0.5395, 0.5784, 0.6568], ["O", 0.1613, 0.622, 0.6807], ["Hf", 0.5604, 0.9375, 0.7285], ["O", 0.8085, 0.3567, 0.9168], ["O", 0.506, 0.5432, 0.6226], ["O", 0.8141, 0.3104, 0.7607], ["O", 0.2039, 0.222, 0.8885], ["O", 0.9302, 0.0816, 0.6772], ["O", 0.8467, 0.6832, 0.6214], ["Si", 0.1003, 0.4452, 0.8385], ["O", 0.7211, 0.5633, 0.8864], ["O", 0.6651, 0.8407, 0.6196], ["O", 0.9799, 0.6606, 0.7781], ["Si", 0.8683, 0.0413, 0.7848], ["O", 0.3658, 0.822, 0.7165], ["O", 0.8971, 0.9104, 0.7813], ["O", 0.8369, 0.7074, 0.9635], ["O", 0.1698, 0.3548, 0.6248], ["O", 0.487, 0.9585, 0.9656], ["O", 0.3735, 0.2096, 0.6256], ["O", 0.1852, 0.3484, 0.9671], ["Si", 0.5239, 0.2958, 0.6453], ["O", 0.2775, 0.5379, 0.7278], ["O", 0.3528, 0.5092, 0.7786], ["O", 0.4488, 0.6319, 0.8293], ["O", 0.9779, 0.9912, 0.9666], ["Si", 0.9873, 0.827, 0.6341], ["Si", 0.3615, 0.4776, 0.8119], ["O", 0.0292, 0.0319, 0.7226], ["O", 0.5992, 0.9825, 0.6787], ["O", 0.3157, 0.9038, 0.6698], ["O", 0.808, 0.05, 0.8159], ["Si", 0.893, 0.2222, 0.7519], ["Si", 0.2743, 0.9357, 0.8381], ["O", 0.073, 0.5465, 0.8164], ["O", 0.2019, 0.2955, 0.6992], ["O", 0.366, 0.991, 0.9223], ["O", 0.8357, 0.2001, 0.9647], ["Si", 0.0348, 0.1635, 0.704], ["O", 0.5529, 0.1002, 0.746], ["O", 0.1184, 0.7992, 0.7142], ["O", 0.4694, 0.3128, 0.9073], ["O", 0.4832, 0.4852, 0.7195], ["O", 0.3314, 0.635, 0.965], ["O", 0.5521, 0.4337, 0.665], ["O", 0.3586, 0.8611, 0.8538], ["O", 0.1539, 0.9421, 0.8588], ["Si", 0.839, 0.8544, 0.9509], ["O", 0.6591, 0.3447, 0.6232], ["O", 0.1356, 0.836, 0.6223], ["O", 0.9576, 0.2463, 0.7204], ["O", 0.697, 0.0851, 0.8646], ["O", 0.9052, 0.0473, 0.8685], ["Hf", 0.6589, 0.3627, 0.8912], ["O", 0.4772, 0.4963, 0.9664], ["Si", 0.3335, 0.4599, 0.7056], ["Si", 0.6409, 0.2624, 0.7593], ["Hf", 0.7051, 0.9527, 0.8951], ["O", 0.2366, 0.6754, 0.7714], ["O", 0.3235, 0.4616, 0.9203], ["Si", 0.4894, 0.9521, 0.9306], ["O", 0.8414, 0.8945, 0.9171], ["O", 0.8187, 0.1343, 0.6247], ["O", 0.9755, 0.8285, 0.6679], ["O", 0.3295, 0.6784, 0.6221], ["O", 0.7675, 0.0418, 0.7562], ["O", 0.4505, 0.39, 0.8176], ["O", 0.5211, 0.1765, 0.6674], ["Hf", 0.9588, 0.8308, 0.7087], ["Si", 0.1232, 0.6795, 0.7938], ["O", 0.7796, 0.6633, 0.7243], ["Si", 0.8253, 0.3379, 0.9503], ["Si", 0.8427, 0.1293, 0.847], ["O", 0.5888, 0.2723, 0.7916], ["O", 0.1774, 0.8496, 0.9652]]}, "structure_after_r2scan": {"lattice_angstrom": [[9.228, 5.328, 0.0], [-9.228, 5.328, 0.0], [0.0, 0.0, 46.613]], "sites_fractional": [["Si", 0.002, 0.5011, 0.5885], ["Si", 0.1645, 0.8357, 0.5871], ["Si", 0.9958, 0.9975, 0.587], ["Si", 0.1671, 0.3361, 0.5896], ["Si", 0.3342, 0.6705, 0.5869], ["Si", 0.3416, 0.176, 0.5901], ["Si", 0.5022, 0.5098, 0.5877], ["Si", 0.6667, 0.835, 0.5854], ["Si", 0.5011, 0.9997, 0.5893], ["Si", 0.6675, 0.3359, 0.5876], ["Si", 0.8332, 0.6667, 0.586], ["Si", 0.8321, 0.163, 0.5895], ["C", 0.1666, 0.6698, 0.5743], ["C", 0.3355, 0.0042, 0.5764], ["C", 0.1684, 0.1676, 0.5772], ["C", 0.3327, 0.5018, 0.5744], ["C", 0.4994, 0.8358, 0.5738], ["C", 0.5022, 0.3401, 0.5747], ["C", 0.6685, 0.6688, 0.5733], ["C", 0.8346, 0.002, 0.5734], ["C", 0.6667, 0.1671, 0.5757], ["C", 0.8348, 0.5001, 0.5747], ["C", 0.9995, 0.8347, 0.5728], ["C", 0.9987, 0.332, 0.5755], ["Si", 0.1664, 0.667, 0.5339], ["Si", 0.3341, 0.001, 0.5347], ["Si", 0.1672, 0.1669, 0.5349], ["Si", 0.3329, 0.5, 0.5341], ["Si", 0.4994, 0.8339, 0.5337], ["Si", 0.5, 0.3346, 0.5342], ["Si", 0.6669, 0.6666, 0.5333], ["Si", 0.8339, 0.0008, 0.5335], ["Si", 0.6668, 0.1663, 0.5346], ["Si", 0.8337, 0.4996, 0.534], ["Si", 0.9997, 0.8335, 0.5332], ["Si", 0.9994, 0.3326, 0.5347], ["C", 0.1667, 0.5, 0.5205], ["C", 0.3333, 0.8333, 0.5205], ["C", 0.1667, 1.0, 0.5205], ["C", 0.3333, 0.3333, 0.5205], ["C", 0.5, 0.6667, 0.5205], ["C", 0.5, 0.1667, 0.5205], ["C", 0.6667, 0.5, 0.5205], ["C", 0.8333, 0.8333, 0.5205], ["C", 0.6667, 1.0, 0.5205], ["C", 0.8333, 0.3333, 0.5205], ["C", 0.0, 0.6667, 0.5205], ["C", 0.0, 0.1667, 0.5205], ["Si", 0.1667, 0.5, 0.4799], ["Si", 0.3333, 0.8333, 0.4799], ["Si", 0.1667, 1.0, 0.4799], ["Si", 0.3333, 0.3333, 0.4799], ["Si", 0.5, 0.6667, 0.4799], ["Si", 0.5, 0.1667, 0.4799], ["Si", 0.6667, 0.5, 0.4799], ["Si", 0.8333, 0.8333, 0.4799], ["Si", 0.6667, 1.0, 0.4799], ["Si", 0.8333, 0.3333, 0.4799], ["Si", 0.0, 0.6667, 0.4799], ["Si", 0.0, 0.1667, 0.4799], ["C", 0.1667, 0.6667, 0.4663], ["C", 0.3333, 0.0, 0.4663], ["C", 0.1667, 0.1667, 0.4663], ["C", 0.3333, 0.5, 0.4663], ["C", 0.5, 0.8333, 0.4663], ["C", 0.5, 0.3333, 0.4663], ["C", 0.6667, 0.6667, 0.4663], ["C", 0.8333, 0.0, 0.4663], ["C", 0.6667, 0.1667, 0.4663], ["C", 0.8333, 0.5, 0.4663], ["C", 0.0, 0.8333, 0.4663], ["C", 0.0, 0.3333, 0.4663], ["Si", 0.1667, 0.6667, 0.4259], ["Si", 0.3333, 0.0, 0.4259], ["Si", 0.1667, 0.1667, 0.4259], ["Si", 0.3333, 0.5, 0.4259], ["Si", 0.5, 0.8333, 0.4259], ["Si", 0.5, 0.3333, 0.4259], ["Si", 0.6667, 0.6667, 0.4259], ["Si", 0.8333, 0.0, 0.4259], ["Si", 0.6667, 0.1667, 0.4259], ["Si", 0.8333, 0.5, 0.4259], ["Si", 0.0, 0.8333, 0.4259], ["Si", 0.0, 0.3333, 0.4259], ["C", 1.0, 0.5, 0.4125], ["C", 0.1667, 0.8333, 0.4125], ["C", 0.0, 0.0, 0.4125], ["C", 0.1667, 0.3333, 0.4125], ["C", 0.3333, 0.6667, 0.4125], ["C", 0.3333, 0.1667, 0.4125], ["C", 0.5, 0.5, 0.4125], ["C", 0.6667, 0.8333, 0.4125], ["C", 0.5, 1.0, 0.4125], ["C", 0.6667, 0.3333, 0.4125], ["C", 0.8333, 0.6667, 0.4125], ["C", 0.8333, 0.1667, 0.4125], ["Si", 1.0, 0.5, 0.3718], ["Si", 0.1667, 0.8333, 0.3718], ["Si", 0.0, 0.0, 0.3718], ["Si", 0.1667, 0.3333, 0.3718], ["Si", 0.3333, 0.6667, 0.3718], ["Si", 0.3333, 0.1667, 0.3718], ["Si", 0.5, 0.5, 0.3718], ["Si", 0.6667, 0.8333, 0.3718], ["Si", 0.5, 1.0, 0.3718], ["Si", 0.6667, 0.3333, 0.3718], ["Si", 0.8333, 0.6667, 0.3718], ["Si", 0.8333, 0.1667, 0.3718], ["C", 0.1667, 0.6667, 0.3583], ["C", 0.3333, 0.0, 0.3583], ["C", 0.1667, 0.1667, 0.3583], ["C", 0.3333, 0.5, 0.3583], ["C", 0.5, 0.8333, 0.3583], ["C", 0.5, 0.3333, 0.3583], ["C", 0.6667, 0.6667, 0.3583], ["C", 0.8333, 0.0, 0.3583], ["C", 0.6667, 0.1667, 0.3583], ["C", 0.8333, 0.5, 0.3583], ["C", 0.0, 0.8333, 0.3583], ["C", 0.0, 0.3333, 0.3583], ["H", 0.1667, 0.6667, 0.3354], ["H", 0.3333, 0.0, 0.3354], ["H", 0.1667, 0.1667, 0.3354], ["H", 0.3333, 0.5, 0.3354], ["H", 0.5, 0.8333, 0.3354], ["H", 0.5, 0.3333, 0.3354], ["H", 0.6667, 0.6667, 0.3354], ["H", 0.8333, 0.0, 0.3354], ["H", 0.6667, 0.1667, 0.3354], ["H", 0.8333, 0.5, 0.3354], ["H", 0.0, 0.8333, 0.3354], ["H", 0.0, 0.3333, 0.3354], ["Si", 0.9969, 0.4972, 0.9995], ["Si", 0.1664, 0.8335, 0.9998], ["Si", 0.9967, 0.9984, 0.0012], ["Si", 0.1656, 0.3312, 0.0018], ["Si", 0.3317, 0.6597, 0.9998], ["Si", 0.3306, 0.1592, 0.999], ["Si", 0.4977, 0.4975, 0.0011], ["Si", 0.6664, 0.8319, 0.0006], ["Si", 0.4986, 0.9912, 0.9995], ["Si", 0.6659, 0.3309, 0.9998], ["Si", 0.8327, 0.6696, 0.9991], ["Si", 0.8331, 0.1691, 0.9995], ["C", 0.1656, 0.6648, 0.0117], ["C", 0.3346, 0.9969, 0.0134], ["C", 0.166, 0.1635, 0.0131], ["C", 0.3321, 0.4972, 0.0152], ["C", 0.498, 0.8271, 0.0133], ["C", 0.4978, 0.329, 0.0121], ["C", 0.6655, 0.6645, 0.0135], ["C", 0.8314, 0.0016, 0.0137], ["C", 0.6634, 0.1624, 0.013], ["C", 0.8318, 0.5012, 0.0128], ["C", 0.9999, 0.8323, 0.0137], ["C", 0.9994, 0.3328, 0.0139], ["Si", 0.1663, 0.6661, 0.0534], ["Si", 0.3338, 0.9997, 0.0538], ["Si", 0.1666, 0.1658, 0.0539], ["Si", 0.3332, 0.5, 0.0547], ["Si", 0.4996, 0.8319, 0.0539], ["Si", 0.4995, 0.332, 0.0536], ["Si", 0.6665, 0.6661, 0.054], ["Si", 0.8328, 0.0009, 0.0541], ["Si", 0.6657, 0.1654, 0.0537], ["Si", 0.8331, 0.5008, 0.0536], ["Si", 0.9999, 0.8328, 0.054], ["Si", 0.9997, 0.3332, 0.0541], ["C", 0.1667, 0.5, 0.0674], ["C", 0.3333, 0.8333, 0.0674], ["C", 0.1667, 1.0, 0.0674], ["C", 0.3333, 0.3333, 0.0674], ["C", 0.5, 0.6667, 0.0674], ["C", 0.5, 0.1667, 0.0674], ["C", 0.6667, 0.5, 0.0674], ["C", 0.8333, 0.8333, 0.0674], ["C", 0.6667, 1.0, 0.0674], ["C", 0.8333, 0.3333, 0.0674], ["C", 0.0, 0.6667, 0.0674], ["C", 0.0, 0.1667, 0.0674], ["Si", 0.1667, 0.5, 0.108], ["Si", 0.3333, 0.8333, 0.108], ["Si", 0.1667, 1.0, 0.108], ["Si", 0.3333, 0.3333, 0.108], ["Si", 0.5, 0.6667, 0.108], ["Si", 0.5, 0.1667, 0.108], ["Si", 0.6667, 0.5, 0.108], ["Si", 0.8333, 0.8333, 0.108], ["Si", 0.6667, 1.0, 0.108], ["Si", 0.8333, 0.3333, 0.108], ["Si", 0.0, 0.6667, 0.108], ["Si", 0.0, 0.1667, 0.108], ["C", 0.1667, 0.6667, 0.1216], ["C", 0.3333, 0.0, 0.1216], ["C", 0.1667, 0.1667, 0.1216], ["C", 0.3333, 0.5, 0.1216], ["C", 0.5, 0.8333, 0.1216], ["C", 0.5, 0.3333, 0.1216], ["C", 0.6667, 0.6667, 0.1216], ["C", 0.8333, 0.0, 0.1216], ["C", 0.6667, 0.1667, 0.1216], ["C", 0.8333, 0.5, 0.1216], ["C", 0.0, 0.8333, 0.1216], ["C", 0.0, 0.3333, 0.1216], ["Si", 0.1667, 0.6667, 0.1621], ["Si", 0.3333, 0.0, 0.1621], ["Si", 0.1667, 0.1667, 0.1621], ["Si", 0.3333, 0.5, 0.1621], ["Si", 0.5, 0.8333, 0.1621], ["Si", 0.5, 0.3333, 0.1621], ["Si", 0.6667, 0.6667, 0.1621], ["Si", 0.8333, 0.0, 0.1621], ["Si", 0.6667, 0.1667, 0.1621], ["Si", 0.8333, 0.5, 0.1621], ["Si", 0.0, 0.8333, 0.1621], ["Si", 0.0, 0.3333, 0.1621], ["C", 1.0, 0.5, 0.1754], ["C", 0.1667, 0.8333, 0.1754], ["C", 0.0, 0.0, 0.1754], ["C", 0.1667, 0.3333, 0.1754], ["C", 0.3333, 0.6667, 0.1754], ["C", 0.3333, 0.1667, 0.1754], ["C", 0.5, 0.5, 0.1754], ["C", 0.6667, 0.8333, 0.1754], ["C", 0.5, 1.0, 0.1754], ["C", 0.6667, 0.3333, 0.1754], ["C", 0.8333, 0.6667, 0.1754], ["C", 0.8333, 0.1667, 0.1754], ["Si", 1.0, 0.5, 0.2161], ["Si", 0.1667, 0.8333, 0.2161], ["Si", 0.0, 0.0, 0.2161], ["Si", 0.1667, 0.3333, 0.2161], ["Si", 0.3333, 0.6667, 0.2161], ["Si", 0.3333, 0.1667, 0.2161], ["Si", 0.5, 0.5, 0.2161], ["Si", 0.6667, 0.8333, 0.2161], ["Si", 0.5, 1.0, 0.2161], ["Si", 0.6667, 0.3333, 0.2161], ["Si", 0.8333, 0.6667, 0.2161], ["Si", 0.8333, 0.1667, 0.2161], ["C", 0.1667, 0.6667, 0.2296], ["C", 0.3333, 0.0, 0.2296], ["C", 0.1667, 0.1667, 0.2296], ["C", 0.3333, 0.5, 0.2296], ["C", 0.5, 0.8333, 0.2296], ["C", 0.5, 0.3333, 0.2296], ["C", 0.6667, 0.6667, 0.2296], ["C", 0.8333, 0.0, 0.2296], ["C", 0.6667, 0.1667, 0.2296], ["C", 0.8333, 0.5, 0.2296], ["C", 0.0, 0.8333, 0.2296], ["C", 0.0, 0.3333, 0.2296], ["H", 0.1667, 0.6667, 0.2526], ["H", 0.3333, 0.0, 0.2526], ["H", 0.1667, 0.1667, 0.2526], ["H", 0.3333, 0.5, 0.2526], ["H", 0.5, 0.8333, 0.2526], ["H", 0.5, 0.3333, 0.2526], ["H", 0.6667, 0.6667, 0.2526], ["H", 0.8333, 0.0, 0.2526], ["H", 0.6667, 0.1667, 0.2526], ["H", 0.8333, 0.5, 0.2526], ["H", 0.0, 0.8333, 0.2526], ["H", 0.0, 0.3333, 0.2526], ["O", 0.9744, 0.4786, 0.9645], ["O", 0.9685, 0.2883, 0.8434], ["Si", 0.2465, 0.9885, 0.9435], ["Hf", 0.1835, 0.5212, 0.6453], ["O", 0.0117, 0.1969, 0.7757], ["O", 0.6501, 0.363, 0.7359], ["Si", 0.2454, 0.7737, 0.6949], ["O", 0.3969, 0.0906, 0.8245], ["Si", 0.5252, 0.2571, 0.8205], ["Hf", 0.7702, 0.966, 0.651], ["Hf", 0.6452, 0.6132, 0.8529], ["O", 0.6509, 0.0653, 0.9192], ["Si", 0.368, 0.6201, 0.7569], ["O", 0.0197, 0.5068, 0.6234], ["O", 0.4793, 0.812, 0.9088], ["O", 0.6869, 0.8377, 0.9654], ["O", 0.6852, 0.3313, 0.9648], ["O", 0.6346, 0.781, 0.8685], ["O", 0.1291, 0.9844, 0.9215], ["O", 0.2227, 0.3726, 0.8232], ["O", 0.6266, 0.3066, 0.8488], ["Si", 0.3736, 0.3716, 0.8969], ["O", 0.5031, 0.9941, 0.6248], ["O", 0.6496, 0.5537, 0.77], ["Hf", 0.4047, 0.6951, 0.868], ["Hf", 0.8435, 0.6899, 0.7844], ["Hf", 0.0998, 0.0275, 0.883], ["O", 0.449, 0.5014, 0.8741], ["O", 0.7995, 0.6754, 0.8242], ["O", 0.2077, 0.8203, 0.8097], ["O", 0.9717, 0.9626, 0.6229], ["O", 0.5296, 0.7596, 0.7516], ["O", 0.3195, 0.134, 0.9638], ["Si", 0.644, 0.512, 0.7365], ["Si", 0.3285, 0.4835, 0.9536], ["Si", 0.4877, 0.0063, 0.6592], ["O", 0.6686, 0.7321, 0.6678], ["O", 0.3886, 0.5325, 0.673], ["O", 0.2037, 0.5352, 0.8638], ["Si", 0.5485, 0.5746, 0.6562], ["O", 0.1691, 0.6141, 0.6815], ["Hf", 0.576, 0.9287, 0.7267], ["O", 0.8212, 0.3564, 0.9167], ["O", 0.5097, 0.5401, 0.6223], ["O", 0.8307, 0.3002, 0.7603], ["O", 0.2335, 0.2316, 0.8833], ["O", 0.9457, 0.0856, 0.676], ["O", 0.8487, 0.6787, 0.6213], ["Si", 0.1213, 0.4325, 0.8366], ["O", 0.739, 0.5571, 0.8826], ["O", 0.6636, 0.8389, 0.6195], ["O", 0.9979, 0.6463, 0.7767], ["Si", 0.8872, 0.028, 0.783], ["O", 0.3797, 0.8155, 0.7163], ["O", 0.9163, 0.8981, 0.7778], ["O", 0.8334, 0.7009, 0.9638], ["O", 0.1725, 0.3515, 0.6245], ["O", 0.4923, 0.9588, 0.9649], ["O", 0.3764, 0.2056, 0.6253], ["O", 0.1837, 0.3457, 0.9668], ["Si", 0.527, 0.2887, 0.6447], ["O", 0.2936, 0.5292, 0.7276], ["O", 0.3753, 0.5007, 0.7776], ["O", 0.4694, 0.6243, 0.828], ["O", 0.9755, 0.9849, 0.9663], ["Si", 0.9878, 0.8225, 0.6341], ["Si", 0.3853, 0.4691, 0.8109], ["O", 0.0402, 0.0259, 0.7212], ["O", 0.6097, 0.9784, 0.6775], ["O", 0.3253, 0.8943, 0.6695], ["O", 0.8303, 0.031, 0.8149], ["Si", 0.9101, 0.2131, 0.7513], ["Si", 0.2934, 0.9256, 0.8366], ["O", 0.0927, 0.5297, 0.8138], ["O", 0.2197, 0.2882, 0.6983], ["O", 0.3617, 0.9779, 0.9219], ["O", 0.8371, 0.1975, 0.9645], ["Si", 0.051, 0.1605, 0.7029], ["O", 0.5709, 0.0908, 0.7448], ["O", 0.1323, 0.7975, 0.7141], ["O", 0.4874, 0.32, 0.9066], ["O", 0.4994, 0.4769, 0.7189], ["O", 0.3304, 0.6315, 0.9645], ["O", 0.5588, 0.4285, 0.6641], ["O", 0.3774, 0.8519, 0.8524], ["O", 0.1779, 0.9392, 0.8576], ["Si", 0.8342, 0.8471, 0.9516], ["O", 0.6616, 0.3388, 0.6226], ["O", 0.1379, 0.8383, 0.6221], ["O", 0.9783, 0.245, 0.7201], ["O", 0.7184, 0.0796, 0.8626], ["O", 0.925, 0.0393, 0.8684], ["Hf", 0.6732, 0.3582, 0.8904], ["O", 0.4764, 0.4933, 0.9661], ["Si", 0.3495, 0.4532, 0.705], ["Si", 0.6581, 0.2525, 0.7584], ["Hf", 0.7154, 0.9524, 0.8952], ["O", 0.2624, 0.6721, 0.7709], ["O", 0.3223, 0.4518, 0.9201], ["Si", 0.4914, 0.9472, 0.93], ["O", 0.832, 0.8802, 0.9179], ["O", 0.8231, 0.1331, 0.6242], ["O", 0.9795, 0.8227, 0.6681], ["O", 0.3286, 0.6721, 0.6221], ["O", 0.7851, 0.032, 0.7549], ["O", 0.4751, 0.3833, 0.8185], ["O", 0.5242, 0.1694, 0.6667], ["Hf", 0.9704, 0.8239, 0.7088], ["Si", 0.1418, 0.6672, 0.7926], ["O", 0.7945, 0.6551, 0.7256], ["Si", 0.8307, 0.3378, 0.9506], ["Si", 0.8628, 0.1161, 0.8456], ["O", 0.607, 0.2644, 0.7906], ["O", 0.1734, 0.8482, 0.9647]]}, "definitions": "The barrier for holes is the channel's valence edge less the insulator's, and that for electrons is the insulator's conduction edge less the channel's. By our own rule, the glass's valence edge passes over one filled level for every 20 anions, which in oxides usually puts it 0.2 to 0.7 eV under the highest, and with nitrogen can put it further. Its conduction edge passes over up to as many empty levels that are spread over fewer than ten atoms.", "run_times": ["r²SCAN and HSE06 on the channel's crystal (8 atoms): 8 s on 16 vCPUs (Intel Xeon).", "melt, quench and vibrations of the glass with PET-MAD, 6 runs (111 atoms): 2,100 to 2,562 s each on 4 vCPUs (AMD EPYC).", "r²SCAN relaxation of the glass in the DFT code, 6 runs (111 atoms): 136 to 384 s each on 16 vCPUs (AMD EPYC, Intel Xeon).", "levels of the glass in the DFT code, once with HSE06 and twice with dielectric-dependent PBE0, 6 runs (111 atoms): 381 to 595 s each on 16 vCPUs (AMD EPYC, Intel Xeon).", "melt and quench of the insulator on the channel with PET-MAD, 10 runs (282 atoms): 1,130 to 2,326 s each on 16 vCPUs (AMD EPYC).", "r²SCAN relaxation of the stack in the DFT code, 10 runs (378 atoms): 210 to 433 s each on 16 vCPUs (AMD EPYC, Intel Xeon)."]}